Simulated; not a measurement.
{"formula": "SrNb2O6", "space_group": "P2_1/c", "property": "point defect", "of": {"defect": "W on Nb's site", "site": ["Nb", "4e", 0.0122, 0.5258, 0.144]}, "method": {"name": "DD-RSH-CAM supercell at one k-point, with the atoms held where r²SCAN left them after a search in PBEsol, and corrected for its size", "program": "VASP 6.6.1, with our DFT code for the band gap and the permittivities, and pydefect 0.10.1 for the correction", "known_error": "Seventeen donors' levels were 0.19 eV from measured ones on average, but the six deeper than 0.1 eV were 0.4 off and the worst 1.7."}, "notes": ["Only the nearest neighbours are listed, so longer bonds may be left out.", "The remaining notes are on the crystal's structure and ground state.", "In a wide-gap oxide of Ti, V, Nb, Ta, Mo or W, the gap in r²SCAN is typically 0 to 15% below the measured edge of absorption, by our tests."], "caution": "Some of these results are doubtful; see the notes after them.", "values": {"host_band_gap_eV": 5.62, "stable_charges": [1, 0], "further_charges_may_be_stable": true, "transition_levels": [{"charges": "+1/0", "above_valence_band_eV": 4.58, "below_conduction_band_eV": 1.04}]}, "structure": {"cell": {"a": 7.717, "b": 5.601, "c": 11.046, "beta": 90.32}, "sites": [["Sr", "4e", 0.2499, 0.0352, 0.0391], ["Nb", "4e", 0.0122, 0.5258, 0.144], ["Nb", "4e", 0.4765, 0.0336, 0.3573], ["O", "4e", 0.0336, 0.7187, 0.9743], ["O", "4e", 0.0483, 0.6373, 0.712], ["O", "4e", 0.2486, 0.1408, 0.3711], ["O", "4e", 0.2508, 0.0328, 0.6462], ["O", "4e", 0.4491, 0.6421, 0.7129], ["O", "4e", 0.4668, 0.7195, 0.9743]], "relaxed_in": "r²SCAN", "starting_structure": "a measured one from the Crystallography Open Database"}, "ground_state": {"method": "r²SCAN", "program": "our DFT code", "energy_above_hull_meV_per_atom": 0, "magnetic_order": "none"}, "notes_on_the_results": {"notes": ["Charges from +1 to −3 were calculated, in a supercell of 72 atoms whose images lie 9.5 Å apart. There, at one mean-value k-point, away from Γ, VASP relaxed 17 defect structures with PBEsol, and then, with r²SCAN, the best at each charge that the defect held. A relaxation stops, often at its first step in the second functional, once it is predicted to gain under 4 meV more in the first or 8 meV in the second, and that gain is counted. One that runs out of steps may have up to 50 meV left. The size correction (after Kumagai and Oba) uses a static permittivity of 16 to 51 by axis. Of two sites it is on the one that is lowest at a charge of +1, by 0.02 eV in PBEsol. Its other charges were started only there, and on another site its levels may differ.", "VASP then ran DD-RSH-CAM on five of the defect's structures and on the perfect cell, with the atoms held. Those are the states that were stable in r²SCAN or might become so, and the hybrid hasn't tested any other charge. The valence-band top is the perfect cell's highest level, moved by r²SCAN's step from its k-point to the true top, and the gap of 5.6 eV is DD-RSH-CAM's by our DFT code. DD-RSH-CAM's share of exact exchange falls from 100% at short range to 21% at long range, which is the inverse of the crystal's electronic permittivity, and is half way between at 0.3 Å. Where a band edge is made of d levels whose shell isn't full, DD-RSH-CAM's gap can be far too wide: by 1 to 3 eV in the monoxides from MnO to NiO (Liu et al., 2020, J. Phys.: Condens. Matter 32, 015502). In our tests it is 0.7 eV too wide in TiO₂, whose shell is empty, and in LiCoO₂, whose cobalt has no moment, it is 6.5 eV where HSE06 gives 4.2.", "A charge of −1 isn't counted, since its last carriers may belong to the host, and stay near the defect only in so small a cell. But it may be a real state of the defect.", "As the Fermi level rises through the gap, the defect's charge seems to go from +1 to 0, then −1. (+1/0) lies 4.58 eV above the valence-band top and 1.04 eV below the conduction-band bottom. (0/−1) isn't settled, and came out 5.43 eV above the valence-band top and 0.18 eV below the conduction-band bottom.", "Counting from the valence-band top, the study from r²SCAN's energies, in HSE06's gap of 4.5 eV, has (+1/0) at 3.98 eV. That puts (+1/0) 0.55 eV below HSE06's conduction-band bottom. That study's energy at a charge of 0 isn't plain r²SCAN's, whose self-interaction tends to spread a carrier. The trapped electron's energy is taken from its orbital, as calculated in the same structure without that carrier.", "At a charge of +1, it has 6 O at 1.83 to 2.09 Å, where Nb had 6 O at 1.87 to 2.17 Å. At a charge of 0, with one unpaired electron and 72% of the atoms' spin on one W, it has 6 O at 1.83 to 2.08 Å, where Nb had 6 O at 1.87 to 2.17 Å. At a charge of −1, it has 6 O at 1.88 to 2.06 Å, where Nb had 6 O at 1.87 to 2.17 Å.", "In DD-RSH-CAM some of the charge is in a band at a charge of −3, so that state is left out.", "At a charge of −1, DD-RSH-CAM leaves a force of 1.1 eV/Å, net of any in the perfect cell, on an atom, so that state might gain up to some tenths of an eV by relaxing. With self-interaction taken out, the study in r²SCAN traps an electron 0.55 eV from the conduction-band bottom, at a charge of 0. Methods can differ by half an eV or more on such a carrier, even on one structure.", "Where W has a partly filled d or f shell, its levels are less sure, since its structures and spins are r²SCAN's, and a hybrid too can misplace such a shell. At a charge of −1 the extra electrons spread widely from each of the search's usual starting structures that settled in PBEsol, whose conduction band lies too low. So four distorted starting structures were relaxed again at a k-point where that band lies 0.07 eV higher. None gave a settled structure with those electrons localised in the gap. A DX centre isn't ruled out.", "These further numbers aren't settled. A state at a charge of −3 isn't counted, since some of the charge is in a band. If it is counted, then by DD-RSH-CAM's own states, at +1, 0, −1 and −3, (0/−3) lies 0.40 eV below the conduction-band bottom. The energy of so spread an electron depends on the cell. At its one k-point, the perfect crystal's lowest empty level lies 0.00 eV above the conduction-band bottom, and the electron gains up to 0.38 eV by exchange with itself.", "No starting structure put a second electron into the first one's distortion, so a state with two may lie lower than any here, which would deepen its level or add one."]}, "run_times": {"this_property": ["Our DFT code, r²SCAN DFPT permittivity and Born charges with their ground state (36 atoms, 24 k-points, further k-points of its own for the field's response): 39 s on 16 vCPUs (AMD EPYC).", "Our DFT code, RPA@r²SCAN dielectric matrix at one q-point with its ground state (36 atoms, 2 k-points, 1,992 empty bands, 150 eV screening cutoff): 88 s on 16 vCPUs (AMD EPYC).", "Our DFT code, DD-RSH-CAM single point (36 atoms, 18 k-points): 3.2 min on 16 vCPUs (AMD EPYC).", "Our DFT code, r²SCAN single point, 2 runs (36 atoms): 22 s (24 k-points) and 54 s (90 k-points) on 4 vCPUs (Intel Xeon 6975P-C).", "Our DFT code, HSE06 single point (36 atoms, 18 k-points): 1.7 min on 16 vCPUs (AMD EPYC 9R45).", "Our DFT code, r²SCAN single point with band energies (36 atoms, 48 k-points, bands at 4 k-points): 35 s on 4 vCPUs (Intel Xeon 6975P-C).", "Our DFT code, r²SCAN DFPT Γ-point phonons, permittivity and Born charges with their ground state (36 atoms, 24 k-points, further k-points of its own for the field's response): 7 s on one H100 GPU.", "pydefect, finite-size charge corrections, 28 runs: 2 to 4 s each on 4 vCPUs, summing to 69 s.", "Its runs, timed or not, include those on the perfect crystal, and the semilocal search for the defect's structures."]}}